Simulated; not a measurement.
{"series": "Core levels after adsorption of O on NHx-ended silicon nitride", "what_changes": "its form and face", "about": "These values are gathered from the members' own records, and the series may have further members that aren't given here. A pair of members is compared in the methods that have both. The methods disagree on it if two put it in opposite orders, each by more than any stated margin, and it's otherwise too close to tell if one is within that margin. Signs are counted likewise. A percentage is null where the mean size is within the margin. Agreement between methods doesn't show that they're right.", "quantities": [{"quantity": "O 1s binding energy from the clean face's vacuum level, in eV", "methods_and_checks": ["Plane-wave PAW DFT in VASP 6.6.1, as the difference of total energies with and without a core hole, corrected on a surface for the hole's periodic images. Each functional takes the same structure, which r²SCAN+rVV10 in our DFT code relaxed, mostly from a learned potential's proposal. Each element's binding energies are tied to one measured line, so the functionals' agreement on their size shows little, and it's their changes between members that test them. The runs have a frozen core, and on our test molecules r²SCAN's 2p shifts of Al, Si, P and S were on average 6 to 7% larger than all-electron PySCF's, by up to 0.6 eV, and some metals' were off by as large a share or more. A small shift whose initial- and final-state parts nearly cancel can be off by a larger one. A member with unlike atoms of an element gives the sort that its note names. Unless the quantity names an element, that atom can be of another element from one member to the next, as the one that binds comes first. Outside metals each face has its own zero, its vacuum level, so a change of binding energy between faces includes that of their potentials, and spectra wouldn't show it as it stands. Members can differ in their site and coverage, and their own records have the known errors."], "members": [{"member": "β-Si₃N₄(0001) with 6.0 NH₂ and 6.0 NH per nm²", "note": "1s of O, bonded to N of the surface; its sort is unchecked against measurements", "r²SCAN": 534.54, "HSE06": 534.52, "PBEsol": 534.62}, {"member": "β-Si₃N₄(10-10) with 4.5 NH₂ and 4.5 NH per nm²", "note": "1s of O, bonded to N and Si of the surface; its own record has a doubt; its sort is unchecked against measurements. Its energy was slow to settle, probably as electrons drifted into a level that the hole pulls down, so every functional's value may include some or all of that transfer.", "r²SCAN": 536.43, "HSE06": 536.47, "PBEsol": 536.48}, {"member": "amorphous Si₃N₄ with 4.3 NH₂ and 4.3 NH per nm²", "note": "1s of O, bonded to N and Si of the surface; its own record has a doubt; its sort is unchecked against measurements. Its energy was slow to settle, probably as electrons drifted into a level that the hole pulls down, so every functional's value may include some or all of that transfer.", "r²SCAN": 535.86, "HSE06": 535.89, "PBEsol": 535.97}], "agreement": {"margin": 0.1, "all methods": {"on_each_member's_sign": {"agree": 3, "disagree": 0}, "on_each_pair's_order": {"agree": 3, "disagree": 0}}, "HSE06 against r²SCAN": {"on_each_member's_sign": {"agree": 3, "disagree": 0}, "on_each_pair's_order": {"agree": 3, "disagree": 0}, "mean_difference": 0.0167, "mean_absolute_difference_as_percent_of_the_mean_size": 0.0, "mean_absolute_difference_in_changes_between_members_as_percent_of_their_mean_size": 3.2}, "PBEsol against r²SCAN": {"on_each_member's_sign": {"agree": 3, "disagree": 0}, "on_each_pair's_order": {"agree": 3, "disagree": 0}, "mean_difference": 0.08, "mean_absolute_difference_as_percent_of_the_mean_size": 0.0, "mean_absolute_difference_in_changes_between_members_as_percent_of_their_mean_size": 3.2}}}, {"quantity": "shift from the substrate's own line, of a surface atom that the species has changed, in eV", "methods_and_checks": ["Plane-wave PAW DFT in VASP 6.6.1, as the difference of total energies with and without a core hole, corrected on a surface for the hole's periodic images. Each functional takes the same structure, which r²SCAN+rVV10 in our DFT code relaxed, mostly from a learned potential's proposal. Each element's binding energies are tied to one measured line, so the functionals' agreement on their size shows little, and it's their changes between members that test them. The runs have a frozen core, and on our test molecules r²SCAN's 2p shifts of Al, Si, P and S were on average 6 to 7% larger than all-electron PySCF's, by up to 0.6 eV, and some metals' were off by as large a share or more. A small shift whose initial- and final-state parts nearly cancel can be off by a larger one. A member with unlike atoms of an element gives the sort that its note names. Unless the quantity names an element, that atom can be of another element from one member to the next, as the one that binds comes first. Outside metals each face has its own zero, its vacuum level, so a change of binding energy between faces includes that of their potentials, and spectra wouldn't show it as it stands. Members can differ in their site and coverage, and their own records have the known errors."], "members": [{"member": "β-Si₃N₄(0001) with 6.0 NH₂ and 6.0 NH per nm²", "note": "1s of surface N bonded to 2 H and Si, and to O of the species; its sort is unchecked against measurements", "r²SCAN": 5.15, "HSE06": 5.15, "PBEsol": 4.99}, {"member": "β-Si₃N₄(10-10) with 4.5 NH₂ and 4.5 NH per nm²", "note": "1s of surface N bonded to 2 Si, and to O of the species; its sort is unchecked against measurements", "r²SCAN": 1.51, "HSE06": 1.59, "PBEsol": 1.48}, {"member": "amorphous Si₃N₄ with 4.3 NH₂ and 4.3 NH per nm²", "note": "2p3/2 of surface Si bonded to 3 N, and to O of the species; its sort is unchecked against measurements", "r²SCAN": 0.21, "HSE06": 0.21, "PBEsol": 0.22}], "agreement": {"margin": 0.1, "all methods": {"on_each_member's_sign": {"agree": 3, "disagree": 0}, "on_each_pair's_order": {"agree": 3, "disagree": 0}}, "HSE06 against r²SCAN": {"on_each_member's_sign": {"agree": 3, "disagree": 0}, "on_each_pair's_order": {"agree": 3, "disagree": 0}, "mean_difference": 0.0267, "mean_absolute_difference_as_percent_of_the_mean_size": 1.2, "mean_absolute_difference_in_changes_between_members_as_percent_of_their_mean_size": 1.6}, "PBEsol against r²SCAN": {"on_each_member's_sign": {"agree": 3, "disagree": 0}, "on_each_pair's_order": {"agree": 3, "disagree": 0}, "mean_difference": -0.06, "mean_absolute_difference_as_percent_of_the_mean_size": 2.9, "mean_absolute_difference_in_changes_between_members_as_percent_of_their_mean_size": 3.4}}}]}